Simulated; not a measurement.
{"formula": "WNi4Rh", "space_group": "C2/m", "property": "plasma frequency and Fermi velocity", "method": {"name": "r²SCAN", "program": "The DFT code and BoltzTraP2 26.3.1", "known_error": "In our tests on 28 metals, its plasma frequencies missed the measured ones by 13% in the median and were mostly too high, most of all in the magnets Fe and FeSn, at 1.7 and 2.6 times the measured."}, "notes": ["BoltzTraP2 interpolated the bands from 2114 irreducible k-points. The sums over the Fermi surface are at 300 K, without spin–orbit coupling. The plasma frequency is Drude's, unscreened. All electrons are taken to have one mean free path λ, which isn't calculated. Correlations that make electrons heavier are left out.", "These are the figures of the magnetic order that is given, and can change much with that order."], "caution": "The crystal's structure or ground state is in some doubt; see the notes after the results.", "structure": {"cell": {"a": 4.456, "b": 7.618, "c": 4.441, "beta": 109.35}, "sites": [["W", "2a", 0, 0, 0], ["Ni", "4g", 0, 0.3317, 0], ["Ni", "4h", 0, 0.1672, 0.5], ["Rh", "2d", 0, 0.5, 0.5]], "relaxed_in": "r²SCAN", "starting_structure": "a calculated one from the Alexandria database"}, "values": {"plasma_frequency_eV": 3.75, "rms_fermi_velocity_1e5_m_per_s": 2.6, "resistivity_times_mean_free_path_1e-16_ohm_m2": 10.0, "lowest_plasma_frequency_eV": 3.38, "highest_plasma_frequency_eV": 4.1, "resistivity_times_mean_free_path_along_best_axis_1e-16_ohm_m2": 8.49, "resistivity_times_mean_free_path_along_worst_axis_1e-16_ohm_m2": 12.3, "spin_polarisation_of_current_percent": 6}, "ground_state": {"method": "r²SCAN", "program": "dft", "energy_above_hull_meV_per_atom": 88, "magnetic_order": "ferromagnetic"}, "notes_on_the_results": {"notes": ["The plasma frequency is 4.10 eV at 5° from a, 3.73 along b and 3.38 at 5° from the normal to the ab plane, with a root mean square of 3.75.", "The resistivity times λ is 8.49 × 10⁻¹⁶ Ω m² along a, 9.95 along b and 12.3 normal to the ab plane, with a harmonic mean of 10.0.", "The mean plasma frequency is 2.73 eV for the majority spin and 2.56 eV for the minority spin, which add in squares. In these sums the two spins have 0.47 and 0.47 states per eV and atom, with root-mean-square velocities of 2.69 and 2.51 × 10⁵ m/s. With one relaxation time, the current's spin polarisation is 6%, in favour of the majority spin.", "The remaining notes are on the crystal's structure and ground state.", "DFT often gives a metal weak moments that the real one lacks, so this one's may not be real."]}, "run_times": {"this_property": ["r²SCAN single point with band energies, 9 runs (6 atoms, 1,452 k-points, spin-polarised): from 29 s (bands at 286 k-points) to 58 s (bands at 415 k-points) on 16 vCPUs (Intel Xeon), summing to 5.9 min.", "BoltzTraP2, band interpolation and Boltzmann transport, 3 runs (6 atoms): from 8 s (13 bands, 286 irreducible k-points) to 27 s (13 bands, 2,114 irreducible k-points) on 4 vCPUs (AMD EPYC), summing to 44 s.", "Together these used 97 vCPU-minutes."]}}